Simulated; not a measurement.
{"formula": "Zn2GaSn", "space_group": "I-42d", "property": "relaxed structure and formation energy", "method": {"name": "r²SCAN", "program": "dft", "known_error": "On alloys and other crystals with few anions or none in our tests, it missed measured formation enthalpies by 0.05 eV per atom and volumes by 1.5% on average. Its competing phases and elements may have used any of our builds. Put on one zero, their energies agreed within 0.13 meV per atom in nine of ten, but about one magnetic run in fifty ended in another state."}, "notes": ["A learned potential took the relaxation's first steps, and DFT finished it. No distortion of lower symmetry was looked for, except any that an order of spins or orbitals brings, so the crystal may be unstable against one.", "The values with spin–orbit coupling rest on a further run, with no atom moved. All the others leave it out.", "The hull is built from a list of measured and predicted phases of these elements, in the same method. Most of those were relaxed by a learned potential and then loosely by DFT, which in a few left the potential's cell as it was.", "The states at the Fermi level are averaged over about 0.1 eV.", "The formation energy is relative to hcp Zn, α-Ga and grey Sn.", "Our list of phases has no other structure of this formula, so none was compared.", "r²SCAN puts grey tin, the reference for Sn, about 0.1 eV per atom too far below white tin, the metal (against the real difference in Mehl et al., arXiv:2010.07168). So a metal's formation energy can be about 0.1 eV too high for each Sn atom, as our fit to measured intermetallics also finds, with a wide scatter. That changes its energy above the hull only where elemental Sn is a competing phase."], "caution": "Some of these results are doubtful; see the notes after them.", "structure": {"cell": {"a": 4.418, "c": 16.585}, "sites": [["Zn", "8d", 0.1927, 0.25, 0.125], ["Ga", "4a", 0, 0, 0], ["Sn", "4b", 0, 0, 0.5]], "relaxed_in": "r²SCAN", "before_relaxation": {"source": "a calculated one from the Alexandria database", "space_group": "I-42d", "cell": {"a": 4.44, "c": 16.971}, "sites": [["Zn", "8d", 0.1956, 0.25, 0.125], ["Ga", "4a", 0, 0, 0], ["Sn", "4b", 0, 0, 0.5]]}}, "values": {"formation_energy_eV_per_atom": 0.112, "energy_above_hull_meV_per_atom": 112, "cohesive_energy_eV_per_atom": 2.15, "band_gap_eV": 0.0, "states_at_fermi_level_per_eV_per_atom": 0.32, "unenhanced_sommerfeld_coefficient_mJ_per_K2_per_mol_of_atoms": 0.76, "density_g_per_cm3": 6.55, "volume_Å3_per_atom": 20.24, "magnetic_order": "none", "formation_energy_with_spin_orbit_eV_per_atom": 0.112, "band_gap_with_spin_orbit_eV": 0.0, "states_at_fermi_level_with_spin_orbit_per_eV_per_atom": 0.32, "dimensions_of_bonding": 3, "is_polar": false, "nearest_neighbours_Å": {"Zn–Ga": 2.5, "Zn–Sn": 2.71}, "neighbours": {"Zn": "2 Ga at 2.50 Å, 2 Sn at 2.71 Å and 2 Zn at 2.79 Å", "Ga": "4 Zn at 2.50 Å and 4 Sn at 3.12 Å", "Sn": "4 Zn at 2.71 Å and 4 Ga at 3.12 Å"}, "lowest_mixture_of_other_formulas": [{"formula": "Zn", "share_of_atoms": 0.5}, {"formula": "Ga", "share_of_atoms": 0.25}, {"formula": "Sn", "share_of_atoms": 0.25}], "energy_above_that_mixture_meV_per_atom": 112}, "notes_on_the_results": {"notes": ["In a separate calculation of its elastic constants at 0 K, a strain lowered the structure's energy, so it came out mechanically unstable. These values are for it undistorted.", "No lower state came from starting with parallel spins."]}, "run_times": {"relaxation_and_ground_state": ["The learned potential PET-MAD, first guess at the structure, which DFT may not use (8 atoms): 13 s on 4 vCPUs (AMD EPYC).", "r²SCAN single point, 5 runs (8 atoms): from 12 s (243 k-points, light settings) to 34 s (512 k-points) on 4 vCPUs (Intel Xeon), summing to 1.9 min.", "r²SCAN relaxation (8 atoms, 243 k-points, 6 steps): 28 s on 4 vCPUs (Intel Xeon).", "r²SCAN single point with band energies (8 atoms, 400 k-points, bands at 157 k-points): 13 s on 16 vCPUs (Intel Xeon).", "r²SCAN single point with density of states (8 atoms, 147 k-points, 1,176-point k-mesh for the density of states): 32 s on 4 vCPUs (Intel Xeon).", "r²SCAN+SOC single point with density of states (8 atoms, 147 k-points, 1,176-point k-mesh for the density of states): 26 s on 16 vCPUs (Intel Xeon).", "Together these used 23 vCPU-minutes."]}}